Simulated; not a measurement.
{"formula": "Fe2VAl", "space_group": "Fm-3m", "property": "lattice thermal conductivity", "of": {"temperature_K": 600}, "method": {"name": "the phonons' Boltzmann equation with three-phonon, four-phonon and isotope scattering, and wave-like tunnelling between branches, on forces from r²SCAN", "program": "The DFT code, phono3py 4.13 and FourPhonon 1.3, with our own scripts for the force constants", "known_error": "In our test of r²SCAN near 300 K on 44 crystals that are bonded in three dimensions, it lay typically 13% above single crystals' measured values and 50% above polycrystals', and one in ten was off by a factor of 2."}, "notes": ["The crystal is taken as perfectly ordered, and any mixing of its elements on one kind of site, as in a solid solution, would usually lower the conductivity, and greatly if their masses differ widely.", "The conductivity is a mean over directions, for the perfect lattice as it is at 0 K, whether or not that survives to this temperature.", "The force constants were fitted to the forces in 72 randomly displaced supercells, without the long-range forces of Born charges, for which the crystal's gap in r²SCAN is too narrow.", "The strongest bonds set the cubic forces' share, which says little of a loosely held atom.", "The carriers' medians are weighted by the heat that each mode carries, and that of the free path needn't be the product of the other two. These medians follow whichever modes still carry the heat, so more scattering can raise them.", "Branches are counted from the lowest at each wavevector.", "The phonons' mesh has 3,375 wavevectors, and a listed mode's share of the heat is that of all its equivalent wavevectors together. The modes nearest Γ also stand for the longer waves that the mesh misses, so their shares, and those of the lowest frequencies, depend on the mesh.", "The grains' walls are taken to scatter every phonon.", "Wavevectors q are in the reciprocal axes of the conventional cell.", "The remaining notes are on the crystal's structure and ground state.", "In an intermetallic compound, boride, carbide or silicide of a transition metal, the gap in r²SCAN can be too wide as well as too narrow."], "structure": {"cell": {"a": 5.657}, "sites": [["Fe", "8c", 0.25, 0.25, 0.25], ["V", "4a", 0, 0, 0], ["Al", "4b", 0.5, 0.5, 0.5]], "relaxed_in": "r²SCAN", "starting_structure": "a calculated one from the Materials Project"}, "values": {"conductivity_W_per_m_K": 42, "isotopically_pure_conductivity_W_per_m_K": 44, "conductivity_in_100_nm_grains_W_per_m_K": 29, "frequency_below_which_heat_is_carried_in_100_nm_grains_cm-1": {"50%": 215, "90%": 310}, "percent_of_heat_by_the_lowest_three_branches_in_100_nm_grains": 63, "lattice_thermal_diffusivity_mm2_per_s": 12, "isochoric_heat_capacity_MJ_per_m3_K": 3.51, "heat_carriers": {"median_free_path_nm": 29, "median_speed_km_per_s": 3.6, "median_lifetime_ps": 9.1, "percent_of_heat_capacity_that_carries_half_the_heat": 7.2}, "frequency_below_which_heat_is_carried_cm-1": {"50%": 204, "90%": 306}, "percent_of_heat_by_frequency_cm-1": {"0 to 50": 4, "50 to 100": 14, "100 to 150": 12, "150 to 200": 17, "200 to 250": 25, "250 to 300": 15, "300 to 350": 12, "over 350": 1}, "percent_of_heat_by_branch": {"1": 19, "2": 23, "3": 27, "4": 4, "5": 2, "6": 4, "7 to 12": 21}, "modes_that_carry_the_most_heat": [{"branch": 3, "at": "q = (1/15, 1/15, 1/15)", "equivalent_wavevectors": 8, "frequency_cm-1": 55, "speed_km_per_s": 7.9, "lifetime_ps": 45, "percent_of_heat": 2.6}, {"branch": 3, "at": "q = (1/5, 1/15, 1/15)", "equivalent_wavevectors": 24, "frequency_cm-1": 102, "speed_km_per_s": 7.5, "lifetime_ps": 14, "percent_of_heat": 1.7}, {"branch": 3, "at": "q = (2/15, 2/15, 0)", "equivalent_wavevectors": 12, "frequency_cm-1": 88, "speed_km_per_s": 7.7, "lifetime_ps": 20, "percent_of_heat": 1.3}, {"branch": 3, "at": "q = (1/3, 1/5, 1/15)", "equivalent_wavevectors": 48, "frequency_cm-1": 176, "speed_km_per_s": 6.5, "lifetime_ps": 8.4, "percent_of_heat": 1.3}, {"branch": 1, "at": "q = (1/15, 1/15, 1/15)", "equivalent_wavevectors": 8, "frequency_cm-1": 33, "speed_km_per_s": 4.8, "lifetime_ps": 58, "percent_of_heat": 1.3}, {"branch": 2, "at": "q = (1/15, 1/15, 1/15)", "equivalent_wavevectors": 8, "frequency_cm-1": 33, "speed_km_per_s": 4.8, "lifetime_ps": 58, "percent_of_heat": 1.3}, {"branch": 3, "at": "q = (2/15, 0, 0)", "equivalent_wavevectors": 6, "frequency_cm-1": 62, "speed_km_per_s": 7.8, "lifetime_ps": 32, "percent_of_heat": 1.3}, {"branch": 3, "at": "q = (2/5, 4/15, 2/15)", "equivalent_wavevectors": 48, "frequency_cm-1": 212, "speed_km_per_s": 5.4, "lifetime_ps": 11, "percent_of_heat": 1.1}], "heat_capacity_weighted_anharmonic_linewidth_percent_of_frequency": 0.38, "cubic_forces_at_classical_thermal_displacements_percent_of_harmonic": 13, "four_phonon_percent_of_heat_carrying_phonons_scattering": 13, "tunnelling_percent_of_conductivity": 0}, "measured": ["The measured thermal conductivity of the lattice is 26 W/(m K), with the electrons' share subtracted, at 300 K, by the laser flash method, on a polycrystal (Diack-Rasselio et al., Journal of Alloys and Compounds, 2022).", "Defects scatter too, so a real sample's value tends to lie below a perfect crystal's."], "ground_state": {"method": "r²SCAN", "program": "dft", "energy_above_hull_meV_per_atom": 0, "magnetic_order": "none"}, "notes_on_the_results": {"notes": ["The conductivity would be 19% higher without four-phonon scattering, and 4% lower in the relaxation-time approximation.", "Our own correction for the longest sound waves, which phono3py's mesh samples poorly, gives 4% of the conductivity.", "By the fitted force constants, the lowest optical mode at Γ is 257 cm⁻¹, with 70% of its kinetic energy on V and 29% on Fe; and the lowest mode of the waves that double the cell, at L, is 216 cm⁻¹, moving the atoms mostly across the wavevector, with 57% of its kinetic energy on V and 43% on Fe.", "A separate calculation of its harmonic spectrum, by frozen waves, found no imaginary mode at its own wavevectors."]}, "run_times": {"this_property": ["Drawing of randomly displaced supercells: 1 s on 4 vCPUs (AMD EPYC).", "r²SCAN single point, 70 runs: from 10 s (20 atoms, 80 k-points) to 58 s (32 atoms, 120 k-points) on 16 vCPUs (AMD EPYC), summing to 28 min.", "r²SCAN single point, 6 runs (16 atoms, 96 k-points): 29 to 38 s each on 4 vCPUs (AMD EPYC), summing to 3.5 min.", "phono3py and FourPhonon, phonon Boltzmann transport with three-phonon scattering and randomly sampled four-phonon processes, after a fit of force constants to given forces (4 atoms, 3,375 three-phonon q-points): 95 s on 16 vCPUs (AMD EPYC).", "Together these used 8.0 vCPU-hours."]}}